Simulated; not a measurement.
{"material": "amorphous SiO₂/largely crystalline HfO₂ with an oxide layer of 75% Tc and 25% Na", "family": "dipole layers between amorphous silica and largely crystalline hafnia", "design": {"dopant": "Na", "codopant": "Tc", "share": 75}, "added_cations_1e14_per_cm2": {"Na": 1.81, "Tc": 5.44}, "method": "Learned potentials made this structure. NEP89 quenched the two films, and PET-MAD relaxed them, and then, with every mass set to 25 u, melted the middle of the stack at 5000 K, held it at 3200 K for 4.5 ps, cooled it to 1400 K in 9 ps and then to 100 K, and relaxed it. r²SCAN at 500 eV (PAW, Γ point, dipole correction) then relaxed it for up to 12 steps, towards 0.12 eV/Å. Atoms tagged 0 stayed where the potentials put them, and those tagged 2 moved as one body. The undoped stacks' and crystalline oxides' values were calculated beforehand in the DFT code, with the same PAW files. A threshold shift is the vacuum step of a blank, which is the same stack with a layer of HfO₂, less this stack's. In trials with Tc alone, no chain of bonds joined the silica to the hafnia in 8 of 11 cells. The shift of such a cell is that of two separate faces with the oxide between them, and not of a bonded gate stack.", "check_against_measurements": "This method missed its check: for six elements, differences between mean shifts were 0.32 V off, where 0.25 was allowed and predicting no change gives 0.44. That supports a large change's direction, and not its size. The other quantities are unchecked. No measured shift was compared for Na. No measured shift was compared for Tc.", "limits": "There is no silicon channel, gate metal or fixed charge, and the layer was put at the interface by hand. The potentials have no explicit long-range electrostatics. PET-MAD's energies favour large dipoles more than r²SCAN's do, so it probably exaggerates differences between layers. The slab's free faces can set its gap. The melt's height is fixed by an assumed volume for each oxide, which the added thickness mostly repeats.", "note": "This is one small glass. Its step scatters from glass to glass by 0.6 to 1.2 V, depending on the layer, so only the mean of many is a prediction. A state's shares are as the DFT code divides it among the atoms, and another division would give other shares.", "zero_of_the_shifts": "The blank only adds HfO₂ to HfO₂, which should shift nothing, yet its vacuum step lies 0.26 ± 0.05 V from that of the stack with no layer, for an unknown cause. So the zero of these shifts is unsure by about that much, and those from the blank were mostly more negative than the measured ones.", "r2SCAN": {"vacuum_step_hafnia_less_silica_eV": -0.996, "slab_gap_eV": 1.587, "highest_filled_state_shares": {"O": 0.95, "Si": 0.0, "Hf": 0.05, "Tc": 0.0, "Na": 0.0}, "lowest_empty_state_shares": {"O": 0.49, "Si": 0.0, "Hf": 0.03, "Tc": 0.48, "Na": 0.0}, "threshold_shift_V": 0.045, "largest_force_left_eV_per_angstrom": 0.064, "dopants": {"Na": {"effective_coordination_number": 5.31, "oxygen_bond_angstrom": 2.509, "share_of_its_oxygens_on_Si": 0.29, "share_of_its_oxygens_on_Hf": 0.5}, "Tc": {"effective_coordination_number": 3.91, "oxygen_bond_angstrom": 1.71, "share_of_its_oxygens_on_Si": 0.04, "share_of_its_oxygens_on_Hf": 0.42}}, "Si_O_Si_bridges": 45, "oxygens_on_one_Si": 6, "O_O_bonds": 0}, "structure_from_the_learned_potentials": {"cell_angstrom": [10.5, 10.5, 31.0], "elements": "O O O O Si O O Si O O O Si O O Si O O Si O O O O O O O O O O Si O Si O Si O O Si O Si O O O O Si O Si O O Si O O Si Si Si O O Si O O O O O Si Si O Si Si O Si Si Si O O O O O O O O O O Hf Hf Hf Hf Hf O Hf O O Hf Hf O O O O O O O O Hf O O O Hf Hf O Hf O O Hf Hf O Hf O O Hf O O O O O O Hf O O Hf Hf Hf O O Hf Hf Hf O Hf O O O O O O O O O O Tc O O Tc O O O O O O Tc O O O Na O O O Na Tc O O Tc O Tc O O O O", "tags": "010000101011000010001100101101100111011101101010101010001111111000110110212121212221211122121222221122121221111222212111122112112111222211111221111111111111111111111111111111", "positions_angstrom": [[1.927, 1.31, 7.509], [7.78, 8.89, 11.896], [3.949, 4.829, 5.738], [0.362, 1.265, 5.388], [1.901, 1.433, 5.876], [4.692, 8.739, 5.254], [6.286, 6.577, 12.009], [2.369, 4.428, 5.868], [1.725, 0.937, 12.015], [0.579, 6.617, 7.312], [0.903, 6.68, 12.098], [6.17, 4.956, 11.768], [9.398, 4.539, 7.089], [5.057, 4.369, 7.939], [8.849, 8.543, 5.934], [2.846, 0.21, 5.362], [0.977, 9.104, 11.723], [0.757, 1.27, 8.626], [10.086, 7.746, 5.212], [2.122, 8.178, 5.733], [9.568, 0.442, 11.591], [8.816, 6.391, 11.906], [7.41, 8.107, 5.301], [7.438, 3.297, 8.314], [5.347, 2.433, 9.794], [5.612, 6.641, 6.548], [4.739, 7.822, 9.227], [2.134, 7.589, 9.866], [5.364, 5.053, 6.508], [10.037, 3.949, 11.626], [3.345, 4.944, 12.052], [6.166, 9.104, 7.372], [8.04, 3.655, 6.837], [2.181, 4.085, 11.281], [0.3, 5.054, 9.442], [8.759, 8.295, 9.092], [9.86, 1.13, 7.821], [0.606, 0.115, 11.232], [4.642, 0.884, 11.933], [0.734, 2.546, 9.647], [2.357, 2.89, 5.314], [8.408, 9.819, 9.526], [7.588, 7.342, 11.406], [6.804, 4.389, 6.027], [0.746, 3.907, 10.527], [1.598, 4.3, 7.324], [3.855, 8.724, 11.48], [5.981, 8.136, 6.064], [7.064, 0.913, 11.132], [1.528, 5.65, 5.113], [5.521, 1.033, 10.602], [9.491, 1.085, 6.234], [6.037, 3.684, 9.047], [8.904, 10.156, 5.782], [3.611, 9.394, 7.56], [0.962, 7.053, 5.795], [4.825, 4.21, 12.315], [10.098, 7.832, 9.867], [7.602, 7.368, 9.772], [0.895, 0.027, 9.629], [6.378, 4.762, 10.188], [8.188, 10.266, 11.075], [3.668, 7.558, 10.403], [8.875, 8.168, 7.508], [4.966, 9.235, 8.451], [0.256, 5.11, 7.827], [3.836, 6.072, 10.999], [9.003, 4.877, 12.432], [3.306, 9.262, 5.96], [0.858, 7.706, 10.85], [5.227, 10.414, 9.48], [8.444, 2.309, 6.014], [2.566, 6.534, 25.825], [4.273, 9.857, 20.178], [2.562, 1.285, 25.828], [5.521, 1.672, 16.187], [6.064, 8.975, 25.883], [6.872, 2.679, 20.867], [4.311, 1.325, 23.873], [7.896, 5.324, 20.078], [9.565, 5.163, 24.353], [4.314, 2.578, 25.457], [0.815, 7.827, 25.455], [8.274, 3.487, 19.77], [7.813, 7.828, 25.455], [2.56, 5.282, 22.245], [0.947, 6.552, 21.815], [0.705, 0.175, 20.026], [7.813, 1.327, 23.872], [0.814, 2.577, 25.456], [0.683, 1.289, 21.695], [2.565, 8.975, 25.887], [6.11, 0.064, 18.357], [0.816, 4.049, 24.067], [0.81, 1.326, 23.871], [2.565, 3.726, 25.885], [9.563, 6.532, 25.825], [7.812, 6.577, 23.87], [2.329, 0.174, 22.11], [6.191, 9.352, 20.391], [6.062, 6.534, 25.825], [9.564, 3.723, 25.878], [2.018, 8.482, 18.61], [2.567, 10.413, 24.358], [1.743, 7.021, 13.93], [6.064, 1.285, 25.828], [6.064, 5.164, 24.354], [7.305, 6.318, 15.145], [8.028, 0.553, 14.168], [7.671, 6.462, 21.681], [2.383, 9.304, 20.4], [7.814, 9.3, 24.067], [6.064, 10.414, 24.358], [9.565, 8.972, 25.878], [6.065, 3.725, 25.882], [9.561, 9.339, 19.961], [4.312, 6.575, 23.868], [6.046, 7.854, 18.707], [7.951, 0.121, 20.088], [9.499, 2.529, 21.14], [0.402, 8.252, 21.004], [4.314, 4.048, 24.068], [4.314, 7.826, 25.455], [2.639, 8.714, 13.952], [6.238, 0.022, 22.117], [7.815, 2.578, 25.456], [0.84, 8.528, 17.029], [7.852, 1.237, 21.778], [4.314, 9.298, 24.068], [6.036, 5.298, 22.264], [3.144, 10.155, 12.616], [4.314, 6.335, 21.772], [9.566, 10.413, 24.356], [0.818, 9.3, 24.069], [2.565, 5.163, 24.355], [7.814, 4.05, 24.066], [9.73, 8.674, 18.143], [8.105, 8.173, 20.751], [9.606, 0.108, 22.23], [9.584, 5.746, 22.221], [5.774, 7.707, 21.485], [9.565, 1.281, 25.828], [0.813, 6.574, 23.871], [10.312, 3.36, 18.638], [6.121, 5.259, 17.593], [1.277, 3.938, 19.351], [2.803, 7.704, 21.535], [2.913, 5.492, 13.504], [5.13, 6.453, 18.252], [10.027, 9.316, 15.405], [1.056, 7.013, 15.774], [7.297, 2.733, 18.143], [0.889, 5.501, 20.004], [9.537, 4.958, 13.999], [3.992, 6.856, 17.089], [2.088, 1.176, 15.51], [8.646, 0.813, 16.851], [4.57, 2.263, 18.709], [4.353, 5.836, 19.73], [6.143, 1.994, 13.747], [0.665, 1.485, 14.677], [2.493, 2.539, 16.384], [2.467, 4.191, 18.223], [4.349, 1.438, 21.533], [8.322, 5.01, 15.407], [1.826, 2.821, 20.596], [9.103, 5.169, 16.888], [5.895, 1.681, 17.839], [7.245, 9.134, 15.956], [8.497, 10.197, 15.579], [3.396, 0.851, 14.384], [1.815, 10.334, 16.608], [7.479, 4.243, 12.494], [7.427, 3.578, 15.369]]}, "structure_after_r2SCAN": {"cell_angstrom": [10.5, 10.5, 31.0], "elements": "O O O O Si O O Si O O O Si O O Si O O Si O O O O O O O O O O Si O Si O Si O O Si O Si O O O O Si O Si O O Si O O Si Si Si O O Si O O O O O Si Si O Si Si O Si Si Si O O O O O O O O O O Hf Hf Hf Hf Hf O Hf O O Hf Hf O O O O O O O O Hf O O O Hf Hf O Hf O O Hf Hf O Hf O O Hf O O O O O O Hf O O Hf Hf Hf O O Hf Hf Hf O Hf O O O O O O O O O O Tc O O Tc O O O O O O Tc O O O Na O O O Na Tc O O Tc O Tc O O O O", "tags": "010000101011000010001100101101100111011101101010101010001111111000110110212121212221211122121222221122121221111222212111122112112111222211111221111111111111111111111111111111", "positions_angstrom": [[1.927, 1.31, 7.509], [7.75, 8.839, 11.88], [3.949, 4.829, 5.738], [0.362, 1.265, 5.388], [1.901, 1.433, 5.876], [4.692, 8.739, 5.254], [6.277, 6.546, 11.997], [2.369, 4.428, 5.868], [1.649, 1.013, 12.006], [0.579, 6.617, 7.312], [0.886, 6.759, 12.133], [6.141, 4.931, 11.752], [9.398, 4.539, 7.089], [5.057, 4.369, 7.939], [8.849, 8.543, 5.934], [2.846, 0.21, 5.362], [1.078, 9.174, 11.705], [0.757, 1.27, 8.626], [10.086, 7.746, 5.212], [2.122, 8.178, 5.733], [9.518, 0.371, 11.588], [8.808, 6.336, 11.907], [7.41, 8.107, 5.301], [7.438, 3.297, 8.314], [5.336, 2.432, 9.792], [5.612, 6.641, 6.548], [4.75, 7.826, 9.238], [2.139, 7.582, 9.87], [5.364, 5.053, 6.508], [10.019, 3.915, 11.615], [3.328, 4.94, 12.048], [6.166, 9.104, 7.372], [8.04, 3.655, 6.837], [2.158, 4.099, 11.269], [0.288, 5.062, 9.443], [8.752, 8.302, 9.094], [9.86, 1.13, 7.821], [0.567, 0.156, 11.221], [4.534, 0.886, 11.898], [0.729, 2.551, 9.633], [2.357, 2.89, 5.314], [8.318, 9.807, 9.515], [7.589, 7.29, 11.392], [6.804, 4.389, 6.027], [0.729, 3.904, 10.52], [1.598, 4.3, 7.324], [3.856, 8.7, 11.505], [5.981, 8.136, 6.064], [6.993, 0.869, 11.161], [1.528, 5.65, 5.113], [5.465, 1.03, 10.603], [9.491, 1.085, 6.234], [6.033, 3.675, 9.04], [8.904, 10.156, 5.782], [3.611, 9.394, 7.56], [0.962, 7.053, 5.795], [4.798, 4.187, 12.303], [10.099, 7.927, 9.915], [7.639, 7.31, 9.757], [0.87, 0.03, 9.626], [6.368, 4.755, 10.176], [8.121, 10.23, 11.075], [3.677, 7.552, 10.411], [8.875, 8.168, 7.508], [4.966, 9.235, 8.451], [0.256, 5.11, 7.827], [3.835, 6.06, 10.997], [8.966, 4.816, 12.423], [3.306, 9.262, 5.96], [0.88, 7.752, 10.864], [5.191, 10.424, 9.467], [8.444, 2.309, 6.014], [2.306, 6.51, 25.705], [4.043, 9.85, 20.099], [2.302, 1.261, 25.708], [5.217, 1.622, 16.063], [5.804, 8.951, 25.763], [6.593, 2.636, 20.75], [4.051, 1.301, 23.753], [7.625, 5.262, 19.966], [9.304, 5.139, 24.233], [4.054, 2.554, 25.337], [0.555, 7.803, 25.335], [7.983, 3.434, 19.648], [7.553, 7.804, 25.335], [2.296, 5.255, 22.116], [0.693, 6.533, 21.701], [0.452, 0.169, 19.923], [7.553, 1.303, 23.752], [0.554, 2.553, 25.336], [0.413, 1.259, 21.588], [2.305, 8.951, 25.767], [5.864, 0.026, 18.23], [0.556, 4.025, 23.947], [0.55, 1.302, 23.751], [2.304, 3.702, 25.765], [9.303, 6.508, 25.705], [7.551, 6.553, 23.75], [2.072, 0.168, 21.997], [5.946, 9.32, 20.277], [5.802, 6.51, 25.705], [9.304, 3.699, 25.758], [1.881, 8.578, 18.462], [2.306, 10.389, 24.238], [1.743, 7.03, 13.96], [5.804, 1.261, 25.708], [5.804, 5.14, 24.234], [7.093, 6.147, 15.006], [7.778, 0.519, 14.064], [7.414, 6.428, 21.551], [2.147, 9.303, 20.305], [7.554, 9.276, 23.947], [5.804, 10.39, 24.238], [9.305, 8.948, 25.758], [5.805, 3.701, 25.762], [9.318, 9.314, 19.834], [4.052, 6.551, 23.748], [5.705, 7.832, 18.564], [7.698, 0.089, 19.97], [9.228, 2.497, 21.011], [0.171, 8.223, 20.856], [4.054, 4.024, 23.948], [4.054, 7.802, 25.335], [2.611, 8.734, 13.979], [5.996, -0.023, 22.005], [7.554, 2.554, 25.336], [0.7, 8.683, 16.909], [7.594, 1.198, 21.661], [4.054, 9.274, 23.948], [5.774, 5.267, 22.14], [3.033, 10.138, 12.579], [4.06, 6.302, 21.651], [9.306, 10.389, 24.236], [0.558, 9.276, 23.949], [2.304, 5.139, 24.235], [7.554, 4.026, 23.946], [9.58, 8.739, 17.996], [7.858, 8.111, 20.567], [9.346, 0.076, 22.11], [9.33, 5.723, 22.1], [5.531, 7.662, 21.351], [9.304, 1.257, 25.708], [0.553, 6.55, 23.751], [10.039, 3.261, 18.517], [5.84, 5.244, 17.478], [0.964, 3.893, 19.252], [2.555, 7.675, 21.411], [2.891, 5.48, 13.498], [4.815, 6.425, 18.096], [9.918, 9.476, 15.251], [0.895, 7.11, 15.721], [6.973, 2.698, 18.013], [0.564, 5.455, 19.877], [9.441, 4.854, 14.013], [3.691, 6.796, 16.907], [1.876, 1.38, 15.382], [8.369, 0.791, 16.751], [4.261, 2.187, 18.6], [4.04, 5.821, 19.577], [5.92, 1.976, 13.72], [0.466, 1.691, 14.532], [2.363, 2.795, 16.123], [2.158, 4.126, 18.128], [4.115, 1.425, 21.428], [8.125, 4.869, 15.33], [1.544, 2.817, 20.503], [8.831, 5.062, 16.843], [5.586, 1.632, 17.716], [7.173, 8.995, 15.82], [8.31, 10.186, 15.465], [3.172, 0.892, 14.308], [1.571, 10.613, 16.561], [7.439, 4.2, 12.473], [7.265, 3.419, 15.27]]}, "run_times": ["melt and quench of 2 cells with the learned potential PET-MAD, 64 runs (174 atoms): 2,402 to 5,936 s each on 4 vCPUs (AMD EPYC, Intel Xeon).", "r²SCAN relaxation, 128 runs (174 atoms): 200 to 1,229 s each on 16 vCPUs (AMD EPYC, Intel Xeon).", "HSE06 single point, 3 runs (174 atoms): 1,116 to 1,695 s each on 16 vCPUs (Intel Xeon)."]}